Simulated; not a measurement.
{"formula": "Cu6TaVS8", "space_group": "P-4m2", "property": "quasiparticle band gap", "method": {"name": "G₀W₀ from r²SCAN with the DFT code's correction for the incomplete basis, without phonons or spin–orbit coupling, but for the values that name the coupling", "program": "The DFT code, with the basis correction from", "known_error": "In our tests on 40 compounds of Cu, G₀W₀ from r²SCAN with the basis correction and the self-energy's diagonal alone missed 26 measured band gaps by 0.3 eV on average (by 14% in the median) and by 0.8 at worst, and was too wide in 6 and too narrow in 20. It lay from 0.19 eV below to 0.78 eV above the 14 measured optical gaps, which excitons can lower, and differed from them by 7% in the median. Spin–orbit coupling was included in those tests."}, "notes": ["Whether the gap is direct is left open, since the calculated cell is nearly 8 copies of a smaller one, whose bands it folds together.", "For the gap with spin–orbit coupling, each band edge is moved as the coupling moves it in r²SCAN."], "values": {"band_gap_eV": 2.2, "gap_type": null, "least_direct_gap_eV": null, "numerical_error_eV": 0.25, "quasiparticle_weight_at_valence_top": 0.71, "quasiparticle_weight_at_conduction_bottom": 0.7, "gap_between_the_same_states_in_r²SCAN_eV": 1.3, "gap_between_the_same_states_with_bare_exchange_eV": null, "band_gap_with_spin_orbit_eV": 2.17}, "structure": {"cell": {"a": 7.685, "c": 5.438}, "sites": [["Cu", "1a", 0, 0, 0], ["Cu", "1b", 0.5, 0.5, 0], ["Cu", "4i", 0.2461, 0.2461, 0.5], ["Ta", "1c", 0.5, 0.5, 0.5], ["V", "1d", 0, 0, 0.5], ["S", "4j", 0.2336, 0, 0.2647], ["S", "4k", 0.2546, 0.5, 0.2562]], "relaxed_in": "r²SCAN", "starting_structure": "a calculated one from the Materials Project"}, "ground_state": {"method": "r²SCAN", "program": "dft", "energy_above_hull_meV_per_atom": 0, "band_gap_eV": 1.3, "band_gap_with_spin_orbit_eV": 1.27, "magnetic_order": "none"}, "notes_on_the_results": {"notes": ["On 45 k-points, with the screening and the empty bands cut off at 100 eV, G₀W₀'s gap is an unconverged 2.30 eV between the final edge states. Extrapolating the mesh, from 16 and 45 points, changes that by +0.02 eV. The DFT code's own correction for the incomplete basis, taken from two further runs on that finer mesh, one without it and one with it and with the program's own choice of bands and screening cutoff, changes it by −0.12 eV. An edge lies between the mesh's points, where the correction is interpolated. The numerical error is about ±0.25 eV, mostly from the basis. The basis's share of that error isn't measured for this crystal, but is taken as 40% of the correction, and at least 0.25 eV.", "An edge lies at a k-point that only the coarser mesh has, so the gap with bare exchange isn't given.", "The compact d levels of Cu and V converge very slowly with the basis in GW, so where they form a band edge, the gap rests on the DFT code's correction for that basis, and may be off by a few tenths of an eV. Its accuracy isn't established for V, where the error may be larger.", "As is usual, this G₀W₀ takes only the self-energy's diagonal, and linearises the quasiparticle equation. The weights Z are from the runs without the basis correction.", "The DFT code gives the quasiparticle levels and their correction for the basis, and our own scripts extrapolate them in k-points and interpolate them onto a denser mesh of k-points."]}, "run_times": {"this_property": ["G₀W₀@r²SCAN quasiparticle energies with their ground state (16 atoms, 16 k-points, 823 bands, 100 eV screening cutoff): 2.9 min on 4 vCPUs (Intel Xeon).", "G₀W₀@r²SCAN quasiparticle energies with their ground state (16 atoms, 45 k-points, 823 bands, 100 eV screening cutoff): 3.0 min on 16 vCPUs (Intel Xeon).", "r²SCAN single point with band energies (16 atoms, 45 k-points, bands at 7 k-points): 12 s on 4 vCPUs (Intel Xeon).", "G₀W₀@r²SCAN quasiparticle energies without the basis correction, with their ground state (16 atoms, 45 k-points, 823 bands, 100 eV screening cutoff): 3.0 min on 4 vCPUs (Intel Xeon).", "G₀W₀@r²SCAN quasiparticle energies with the basis correction, with their ground state (16 atoms, 45 k-points, 519 bands, 100 eV screening cutoff): 3.1 min on 4 vCPUs (Intel Xeon).", "r²SCAN+SOC single point with band energies (16 atoms, 45 k-points, with a search for the band edges over many further k-points): 22 s on 16 vCPUs (Intel Xeon).", "Together these used 90 vCPU-minutes."]}}